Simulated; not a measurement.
{"title": "Selective deposition: the packing of a layer of SiMe₃(NEt₂) [(diethylamino)trimethylsilane] on amorphous Al₂O₃ with 7.2 OH per nm²", "series": [{"series": "Selective deposition: a layer of SiMe₃(NEt₂) [(diethylamino)trimethylsilane] on each surface", "what_changes": "the surface"}, {"series": "Selective deposition: a layer of each inhibitor on amorphous Al₂O₃ with 7.2 OH per nm²", "what_changes": "the inhibitor"}], "layer": "a layer of SiC₃H₉ from SiMe₃(NEt₂), held by Si–O bonds, in place of some of the face's H", "equation": "SiMe₃(NEt₂) + H* → SiC₃H₉* + C₄H₁₁N", "notation": "A star marks what is bound to the surface.", "method": {"slab": "The slab was cut from a glass that the learned potential PET-MAD-S 1.6 quenched from the melt, and that r²SCAN+rVV10 relaxed to zero stress. Its lower part is held, and carries three split water molecules. That potential placed the water, and annealed the slab, and r²SCAN+rVV10 then chose among several forms. For this record DFT relaxed all but the 52 held atoms of the slab's 111 (Al₃₆H₁₄O₆₁), in a periodic cell of 10.36 by 10.70 Å at 90° (1.11 nm²) that is 27.5 Å high.", "dft": "Plane-wave PAW DFT in our DFT code, with a cutoff of 540 eV (around which the plane waves fade out), the Γ point alone, Gaussian smearing of 0.01 eV and a dipole correction. Each gas is one molecule in a box, at the same cutoff. Structures were converged on r²SCAN+rVV10's own forces, nearly always to 0.04 eV/Å, and to 0.1 unless a doubt says otherwise, by our optimiser, in which a learned potential only chooses the next point. Each energy is then a single point with a search for lower electronic states, magnetic ones included. The values in HSE06-D3(BJ), optB88-vdW, rev-vdW-DF2 and ωB97M-V are such single points on r²SCAN+rVV10's structures, and not those methods' own minima or saddles. VASP 6.6.1 repeated r²SCAN+rVV10's single points, with its own PAW datasets and a cutoff of 600 eV.", "form": "Its form is the product of a first reaction on the clean face: exchange of its NEt₂ with the face's O–H.", "search": "Molecules were added one at a time, from 333 starts in all, which the potential PET-MAD (PET-MAD-S 1.6, learned from r²SCAN without spin), with D3(BJ) added, relaxed and ranked. In that search each took the lowest site that was left, and the earlier ones kept theirs, though DFT may have preferred other sites at each coverage. The best were also annealed from 450 K with a second learned potential. At each listed coverage DFT took a few steps from the best few of each search, and relaxed the lowest. A lower packing may exist."}, "known_errors": ["This method's transition states missed our check against measurements: r²SCAN+rVV10 put 18 of 19, mostly of small molecules on silicon and metals, lower against the gas than experiments do, and was off by 0.38 eV on average (76% of their mean size, or 3.7 decades in a rate at 250 °C), and rev-vdW-DF2 by 0.30 eV (59%). A second check judged r²SCAN+rVV10's mean errors by pass marks that we fixed beforehand. Its measurements are mostly of small molecules, and its desorptions mostly of weakly bound ones, near 200 K. The 55 free-energy barriers to desorption from metals were 22% off, mostly too high, which passes, but is no better than guessing one value for all (rev-vdW-DF2 was 30% off, mostly too low, and misses). Without Au and Ag r²SCAN+rVV10's error is 32%, which would miss. The 31 on bare oxides and graphite were 18% off, which passes (rev-vdW-DF2 was 29% off, and misses). The 20 prefactors of desorption were 1.5 decades off, mostly too high, which only just passes, but is no better than guessing one value for all. The 16 free-energy barriers to a first reaction on metals were 26% off, mostly too low, which misses (rev-vdW-DF2 was 26% off, mostly too low, and misses). The 14 free-energy barriers to a layer's decomposition on metals were 51% off, mostly too high, which misses, and is no better than guessing one value for all (rev-vdW-DF2 was 50% off, and misses). The worst was four times too high, in a perfect layer that left its fragments no free site, and 3 more layers gave no value. The 10 chances that a precursor reacts at a collision were 4.2 decades off, too high in 8, which misses, and is no better than guessing one value for all (rev-vdW-DF2 was 4.0 decades off, too high in 8, and misses). About half of those references are our estimates from the dose that saturates a face, whereas the calculation is for its best site. The 12 chances that H₂ or CH₄ reacts at a collision with a metal were 1.6 decades off, too high in 12, which passes (rev-vdW-DF2 was 1.0 decades off, too high in 10, and passes). The 43 full layers' densities were 27% off, which misses. On metals the outcome was right for 42 of 43 molecules that react on heating, and 18 of 27 that leave whole, which misses. Another 5 of its slowest cases hadn't ended. No rate was checked for a precursor of Mo, Ru or Hf, on a native oxide, or for any precursor on a layer.", "Of 30 random early layers that were searched again, twice as hard and from another seed, 28 (nine on conductors) were compared in r²SCAN+rVV10, as the other two had since been given another form. The full layer's count changed in 10 (36%), by one molecule in seven and by two in three, so its density is rough. At the same coverage the mean energy of adding moved by 0.05 eV on average (4% of its mean size), either way. The first molecule's moved by over 0.1 eV in five, and by 0.69 eV (32%) at most.", "This is one patch of 1.1 nm² of one glass, whose sites differ from each other and from other patches'.", "Every molecule takes one form, that of the first on the clean face, and counts only if it lies about as close to the face as that. Later reactions, such as further bonds to the face or cross-links, are left out, as are the barriers to adding each molecule. The cell holds a whole number of molecules, so the density comes in steps of 0.90 per nm². A real layer has disorder and gaps that so small a cell can't show.", "Energies are electronic ones, extrapolated to no smearing, with no zero-point, thermal or entropy terms and no spin–orbit coupling. They hold for this slab and coverage, and the slab's size wasn't varied for this case.", "These are calculated steps on ideal slabs, and no forecast of whether or where a film grows, even where the methods agree. A rule that we built on such steps called 22 of 50 published cases of selective deposition rightly (44%), where always saying “no selectivity” gets 25.", "The Al₂O₃ slab isn't in its lowest form. The values here count from the slab as it was prepared, unless they say otherwise."], "coverages": {"about": "An energy of adding is the equation's, for each molecule that was added since the row before, and is negative where that is favourable. Heights are those of each molecule's top atom above the clean face's four highest heavy atoms. The hidden share and the widest opening (a circle's diameter) are of the molecules' van der Waals spheres, seen from straight above. The spacing is the mean distance to the nearest molecule's foot. Charges are Bader's, for each molecule's largest fragment. All but the energies are r²SCAN+rVV10's.", "in_order": [{"molecules": 0, "per_nm2": 0.0, "protons_on_the_face": {"O–H": 8}, "dipole_e_Å": -0.24, "levels_from_the_vacuum_eV": {"highest_filled": -6.72, "lowest_empty": -2.13}}, {"molecules": 1, "per_nm2": 0.9, "energy_of_adding_eV": {"r²SCAN+rVV10": -1.15, "rev-vdW-DF2": -1.04, "optB88-vdW": -1.17, "HSE06-D3(BJ)": -1.25, "ωB97M-V": -1.15, "r²SCAN+rVV10 in VASP": -1.16}, "bonds_to_the_face": {"Si–O": {"for_each_molecule": 1.0, "mean_Å": 1.61}}, "heights_Å": [3.9], "spacing_Å": 10.4, "hidden_share": 0.26, "widest_opening_Å": 8.1, "charge_e": 0.83, "protons_on_the_face": {"O–H": 7}, "dipole_e_Å": -0.31, "levels_from_the_vacuum_eV": {"highest_filled": -6.45, "lowest_empty": -2.24}}, {"molecules": 2, "per_nm2": 1.8, "bonds_to_the_face": {"Si–O": {"for_each_molecule": 1.0, "mean_Å": 1.62}}, "heights_Å": [3.4, 3.6], "spacing_Å": 5.4, "hidden_share": 0.54, "widest_opening_Å": 4.9, "charge_e": 0.83, "protons_on_the_face": {"O–H": 6}, "dipole_e_Å": -0.29, "levels_from_the_vacuum_eV": {"highest_filled": -6.54, "lowest_empty": -2.2}}, {"molecules": 3, "per_nm2": 2.7, "is": "the full layer", "bonds_to_the_face": {"Si–O": {"for_each_molecule": 1.0, "mean_Å": 1.64}}, "heights_Å": [3.5, 3.6, 3.7], "spacing_Å": 4.9, "hidden_share": 0.77, "widest_opening_Å": 3.4, "charge_e": 0.84, "protons_on_the_face": {"O–H": 5}, "dipole_e_Å": -0.26, "levels_from_the_vacuum_eV": {"highest_filled": -6.38, "lowest_empty": -2.15}}, {"molecules": 4, "per_nm2": 3.6, "is": "one more than the full layer", "bonds_to_the_face": {"Si–O": {"for_each_molecule": 1.0, "mean_Å": 1.65}}, "heights_Å": [3.5, 3.6, 3.7, 3.9], "spacing_Å": 4.6, "hidden_share": 0.95, "widest_opening_Å": 1.6, "charge_e": 0.84, "protons_on_the_face": {"O–H": 4}, "dipole_e_Å": -0.33, "levels_from_the_vacuum_eV": {"highest_filled": -6.31, "lowest_empty": -2.25}}]}, "full_layer": {"criterion": "By our own criterion the layer is full once further molecules would each gain over 0.5 eV less than the first, on average. That is the least limit that we use.", "molecules": 3, "per_nm2": 2.7, "count_by_each_method_among_the_listed_coverages": {"r²SCAN+rVV10": 3, "rev-vdW-DF2": 3, "optB88-vdW": 3, "HSE06-D3(BJ)": 3, "ωB97M-V": 3}}, "values": [{"quantity": "the energy of adding the first molecule", "eV": {"r²SCAN+rVV10": -1.15, "rev-vdW-DF2": -1.04, "optB88-vdW": -1.17, "HSE06-D3(BJ)": -1.25, "ωB97M-V": -1.15, "r²SCAN+rVV10 in VASP": -1.16}, "agreement": "The slab's 5 methods with dispersion agree on the sign, and span 0.21 eV, or 18% of r²SCAN+rVV10's value."}, {"quantity": "the mean energy of adding a molecule, up to the full layer", "eV": {"r²SCAN+rVV10": -1.12, "rev-vdW-DF2": -0.99, "optB88-vdW": -1.16, "HSE06-D3(BJ)": -1.19, "ωB97M-V": -1.15, "r²SCAN+rVV10 in VASP": -1.12}, "agreement": "The slab's 5 methods with dispersion agree on the sign, and span 0.20 eV, or 18% of r²SCAN+rVV10's value."}], "structure": {"about": "The full layer as r²SCAN+rVV10 relaxed it, in Å, without the hydrogens on carbon. The vacuum lies along +z.", "cell_in_the_plane": [[10.36, 0.0], [-0.07, 10.7]], "molecules": ["Si 11.43 2.07 18.02; C 12.59 3.51 18.23; C 11.17 1.34 19.73; C 12.16 0.73 16.94", "Si 3.07 7.75 18.12; C 3.48 8.95 19.50; C 1.34 7.11 18.42; C 4.35 6.39 18.16", "Si 6.79 1.87 17.90; C 7.59 0.97 19.33; C 6.80 3.71 18.18; C 5.08 1.18 17.71"], "atoms_of_the_face_that_they_are_bonded_to": "O 7.61 1.55 16.47; O 10.05 2.55 17.33; O 3.11 8.51 16.68"}, "notes_on_the_results": {"doubts": ["By r²SCAN+rVV10 this form wouldn't be taken up in 100 s at 100 Pa and then stay for a second, between 100 and 300 °C, so the layer may not form."]}, "run_times": ["search for a layer's packing with the learned potential PET-MAD and D3(BJ), 5 runs (124 to 176 atoms): 411 to 769 s each on 32 vCPUs (AMD EPYC, Intel Xeon).", "r²SCAN+rVV10 relaxation in our DFT code, with the learned potential PET-MAD choosing the steps, 3 runs (111 to 135 atoms): 19 to 118 s each on 16 vCPUs (AMD EPYC, Intel Xeon).", "r²SCAN+rVV10 single point in our DFT code, with a search for lower electronic states, 7 runs (111 to 159 atoms): 40 to 124 s each on 16 vCPUs (AMD EPYC, Intel Xeon).", "anneals by molecular dynamics, and relaxations with a learned potential, and not DFT, 4 runs (123 to 159 atoms): 105 to 206 s each on one shared H100.", "r²SCAN+rVV10 start of a relaxation in our DFT code, with the learned potential PET-MAD choosing the steps, 20 runs (123 to 159 atoms): 31 to 507 s each on 16 vCPUs (AMD EPYC, Intel Xeon).", "r²SCAN+rVV10 relaxation of a molecule in our DFT code, with the learned potential PET-MAD choosing the steps, 2 runs (16 to 28 atoms): 68 to 95 s each on 8 vCPUs (Intel Xeon).", "r²SCAN+rVV10 single point of a molecule in our DFT code, with a search for lower electronic states, 2 runs (16 to 28 atoms): 124 to 228 s each on 8 vCPUs (Intel Xeon).", "search for a layer's weakest molecule with the learned potential PET-MAD and D3(BJ) (150 atoms): 126 s on 16 vCPUs (Intel Xeon).", "rev-vdW-DF2 single point in our DFT code, with a search for lower electronic states, 6 runs (111 to 159 atoms): 27 to 113 s each on 16 vCPUs (AMD EPYC, Intel Xeon).", "optB88-vdW single point in our DFT code, with a search for lower electronic states, 6 runs (111 to 159 atoms): 27 to 91 s each on 16 vCPUs (AMD EPYC, Intel Xeon).", "HSE06-D3(BJ) single point in our DFT code, with a search for lower electronic states (111 atoms): 15 s on one H200.", "ωB97M-V single point in our DFT code, with a search for lower electronic states (111 atoms): 19 s on one H200.", "HSE06-D3(BJ) single point in our DFT code, with a search for lower electronic states, 5 runs (123 to 159 atoms): 14 to 16 s each on one H100.", "ωB97M-V single point in our DFT code, with a search for lower electronic states, 5 runs (123 to 159 atoms): 22 to 26 s each on one H100.", "rev-vdW-DF2 single point of a molecule in our DFT code, with a search for lower electronic states, 2 runs (16 to 28 atoms): 27 to 64 s each on 8 vCPUs (AMD EPYC, Intel Xeon).", "optB88-vdW single point of a molecule in our DFT code, with a search for lower electronic states, 2 runs (16 to 28 atoms): 53 to 68 s each on 8 vCPUs (AMD EPYC, Intel Xeon).", "HSE06-D3(BJ) single point of a molecule in our DFT code, with a search for lower electronic states (28 atoms): 16 s on one H100.", "ωB97M-V single point of a molecule in our DFT code, with a search for lower electronic states (28 atoms): 84 s on 16 vCPUs (AMD EPYC).", "HSE06-D3(BJ) single point of a molecule in our DFT code, with a search for lower electronic states (16 atoms): 90 s on 8 vCPUs (Intel Xeon).", "ωB97M-V single point of a molecule in our DFT code, with a search for lower electronic states (16 atoms): 241 s on 8 vCPUs (Intel Xeon)."]}